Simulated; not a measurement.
{"formula": "MnRh4Zn2Ge", "space_group": "P4/mmm", "property": "electric field gradients and quadrupole couplings", "method": {"name": "r²SCAN", "program": "dft", "known_error": "In our tests on 74 crystals, none a known magnet or with a U, 83 quadrupole couplings lay typically 10% from the measured ones, but small ones can be far off, and in four salts with nearly degenerate d orbitals Fe's Mössbauer splittings were mostly 1.6 to 3 times too large."}, "notes": ["The gradients are for atoms at rest. Vzz is the tensor's principal value of largest size. A coupling is the size of eQVzz/h, for the isotope's tabulated quadrupole moment Q (Stone, IAEA, INDC(NDS)-0833, 2021). A site's number counts its element's sites in the structure's order.", "The remaining notes are on the crystal's structure and ground state.", "r²SCAN can give a metal moments that are too large, or that the real one lacks, and can choose the wrong order."], "caution": "Some of these results are doubtful; see the notes after them.", "values": {"sites": {"Mn": {"Vzz_1e21_V_per_m2": -0.23, "asymmetry": 0.03, "Vzz_axis": "along c", "isotope": "55Mn", "quadrupole_coupling_size_MHz": 1.87, "highest_NQR_line_MHz": 0.56}, "Rh": {"Vzz_1e21_V_per_m2": 2.23, "asymmetry": 0.61}, "Zn1": {"Vzz_1e21_V_per_m2": -2.54, "asymmetry": 0.04, "isotope": "67Zn", "quadrupole_coupling_size_MHz": 7.49, "highest_NQR_line_MHz": 2.25}, "Zn2": {"Vzz_1e21_V_per_m2": 2.75, "asymmetry": 0.05, "isotope": "67Zn", "quadrupole_coupling_size_MHz": 8.12, "highest_NQR_line_MHz": 2.43}, "Ge": {"Vzz_1e21_V_per_m2": 0.53, "asymmetry": 0.66, "isotope": "73Ge", "quadrupole_coupling_size_MHz": 2.51, "highest_NQR_line_MHz": 0.403}}}, "structure": {"cell": {"a": 4.232, "c": 6.03}, "sites": [["Mn", "1a", 0, 0, 0], ["Rh", "4i", 0, 0.5, 0.2586], ["Zn", "1b", 0, 0, 0.5], ["Zn", "1c", 0.5, 0.5, 0], ["Ge", "1d", 0.5, 0.5, 0.5]], "relaxed_in": "r²SCAN", "starting_structure": "a calculated one from the Open Quantum Materials Database"}, "ground_state": {"method": "r²SCAN", "program": "dft", "energy_above_hull_meV_per_atom": 10, "magnetic_order": "antiferromagnetic"}, "notes_on_the_results": {"notes": ["At Mn, a coarser mesh of k-points changes the gradient by 11%.", "By Löwdin's projections, Mn's d orbitals hold 5.49 electrons, and dxy + dx²−y² − (dxz + dyz)/2 − dz² is −0.01, with z along the axis of Vzz. These counts move charge from anions to cations, so they compare only between sites with like neighbours, and to about 0.03 electron. A positive imbalance makes Vzz more positive, but uneven p orbitals, which aren't counted, often outweigh it.", "At Rh, Zn1, Zn2 and Ge, a coarser mesh of k-points may change the gradient by up to a quarter, or by 0.04 × 10²¹ V/m² where it is small.", "The gradients are those of the magnetic state, whose order, uneven filling of the orbitals or slight distortion can give a site a gradient or an asymmetry that the structure's symmetry forbids. Where it makes a site's atoms differ, the largest is given. Vzz runs from +2.00 to +2.23 at Rh. An NQR line leaves out the hyperfine field of that order, which would split it."]}, "run_times": {"this_property": ["r²SCAN single point with electric field gradients, 2 runs (16 atoms, spin-polarised): 28 s (400 k-points) and 51 s (880 k-points) on 16 vCPUs (AMD EPYC).", "r²SCAN single point (16 atoms, 400 k-points, spin-polarised): 32 s on 16 vCPUs (AMD EPYC).", "Together these used 30 vCPU-minutes."]}}